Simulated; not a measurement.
{"formula": "CoNi12Rh3", "space_group": "P4/mmm", "property": "electric field gradients and quadrupole couplings", "method": {"name": "r²SCAN", "program": "our DFT code", "known_error": "In our tests on 74 crystals, none a known magnet or with a U, 83 quadrupole couplings lay typically 10% from the measured ones, but small ones can be far off, and in four salts with nearly degenerate d orbitals Fe's Mössbauer splittings were mostly 1.6 to 3 times too large."}, "notes": ["The gradients are for atoms at rest. Vzz is the tensor's principal value of largest size. A coupling is the size of eQVzz/h, for the isotope's tabulated quadrupole moment Q (Stone, IAEA, INDC(NDS)-0833, 2021). A site's number counts its element's sites in the structure's order.", "The gradients are those of the magnetic state, whose order, uneven filling of the orbitals or slight distortion can give a site a gradient or an asymmetry that the structure's symmetry forbids. Where it makes a site's atoms differ, the largest is given. An NQR line leaves out the hyperfine field of that order, which would split it.", "The remaining notes are on the crystal's structure and ground state.", "r²SCAN puts the magnetic metals Cr, Fe and Co too low in energy beside many of their compounds, so one that has been made can seem unstable, most of all where that element is among its competing phases.", "r²SCAN can give a metal moments that are too large, or that the real one lacks, and can choose the wrong order."], "caution": "Some of these results are doubtful; see the notes after them.", "values": {"sites": {"Co": {"Vzz_1e21_V_per_m2": 4.88, "asymmetry": 0.0, "Vzz_axis": "along c", "isotope": "59Co", "quadrupole_coupling_size_MHz": 49.5, "highest_NQR_line_MHz": 10.6}, "Ni1": {"Vzz_1e21_V_per_m2": 2.2, "asymmetry": 0.0, "isotope": "61Ni", "quadrupole_coupling_size_MHz": 8.62, "highest_NQR_line_MHz": 4.31}, "Ni2": {"Vzz_1e21_V_per_m2": 2.68, "asymmetry": 0.0, "isotope": "61Ni", "quadrupole_coupling_size_MHz": 10.5, "highest_NQR_line_MHz": 5.25}, "Ni3": {"Vzz_1e21_V_per_m2": 2.28, "asymmetry": 0.0, "isotope": "61Ni", "quadrupole_coupling_size_MHz": 8.92, "highest_NQR_line_MHz": 4.46}, "Ni4": {"Vzz_1e21_V_per_m2": 1.36, "asymmetry": 0.91, "isotope": "61Ni", "quadrupole_coupling_size_MHz": 5.34, "highest_NQR_line_MHz": 3.02}, "Ni5": {"Vzz_1e21_V_per_m2": 2.86, "asymmetry": 0.12, "isotope": "61Ni", "quadrupole_coupling_size_MHz": 11.2, "highest_NQR_line_MHz": 5.61}, "Rh1": {"Vzz_1e21_V_per_m2": -0.25, "asymmetry": 0.0}, "Rh2": {"Vzz_1e21_V_per_m2": -0.22, "asymmetry": 0.0}}}, "structure": {"cell": {"a": 3.578, "c": 14.145}, "sites": [["Co", "1a", 0, 0, 0], ["Ni", "1c", 0.5, 0.5, 0], ["Ni", "1d", 0.5, 0.5, 0.5], ["Ni", "2h", 0.5, 0.5, 0.2464], ["Ni", "4i", 0, 0.5, 0.1181], ["Ni", "4i", 0, 0.5, 0.3727], ["Rh", "1b", 0, 0, 0.5], ["Rh", "2g", 0, 0, 0.2451]], "relaxed_in": "r²SCAN", "starting_structure": "a calculated one from the Alexandria database"}, "ground_state": {"method": "r²SCAN", "program": "our DFT code", "energy_above_hull_meV_per_atom": 17, "magnetic_order": "ferromagnetic"}, "notes_on_the_results": {"notes": ["By Löwdin's projections, Co's d orbitals hold 7.69 electrons, and dxy + dx²−y² − (dxz + dyz)/2 − dz² is +0.16, with z along the axis of Vzz. These counts move charge from anions to cations, so they compare only between sites with like neighbours, and to about 0.03 electron. A positive imbalance makes Vzz more positive, but uneven p orbitals, which aren't counted, often outweigh it.", "The gradient at Ni1, Ni2, Ni3, Ni4 and Ni5 is less sure than the known error says. In our repeats of gradients over 0.3 × 10²¹ V/m² that passed our other checks, our DFT code's and VASP's sizes differed by over a quarter at 17 of 48 sites of Ni and 12 of 44 of Ir, against 4% of all others.", "At Ni1, Ni2, Ni3, Ni4, Ni5, Rh1 and Rh2, a coarser mesh of k-points may change the gradient by up to a quarter, or by 0.04 × 10²¹ V/m² where it is small.", "Where the asymmetry is near 1, Vzz's sign and axis say little.", "The remaining notes are on the crystal's structure and ground state.", "The ground state leaves out spin–orbit coupling, which is strong on Rh, and can change or remove the moments, and with them the order and any gap."]}, "run_times": {"this_property": ["Our DFT code, r²SCAN single point with electric field gradients, 2 runs (16 atoms, spin-polarised): 86 s (484 k-points) and 2.4 min (972 k-points) on 16 vCPUs (Intel Xeon).", "Our DFT code, r²SCAN single point (16 atoms, 1,176 k-points, spin-polarised): 4.7 min on 16 vCPUs (Intel Xeon).", "Together these used 2.3 vCPU-hours."]}}